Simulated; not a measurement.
{"formula": "SrAl2S4", "space_group": "Fddd", "property": "surface energy and band edges", "of": {"face": "(0 0 1)", "terminations": ["half a plane of Sr, with S at 0.91 Å beneath it as cut", "half a plane of Sr, with S at 0.91 Å beneath it as cut"]}, "method": {"name": "r²SCAN on a slab, with HSE06 for the band edges that are marked so", "program": "dft", "known_error": "In our tests on ten faces, ionisation energies were on average 0.4 eV off in HSE06 and 0.8 in r²SCAN, and up to 1.1 and 1.7 too low (MgO), and seven faces' affinities 0.3 and 0.4 eV off on average, and up to 0.9 and 1.2; the surface energy is untested."}, "notes": ["The band edges are the crystal's own, and leave out the face's states in the gap, which either side may hold.", "The cut leaves half of one plane on each side, and a face that ends in a whole plane can have very different values.", "The cut breaks 12.8 Sr–S (3.13 to 3.15 Å) bonds per nm², for the two new faces together.", "The slab's two sides end in the same planes, but their atoms may lie differently, so its energy and stress are their means, and any pair of numbers has one for each.", "The slab is bare and stoichiometric. A learned potential (PET-OMat) chose its cut and starting positions, from which r²SCAN relaxed it, with its middle held. A reconstruction may have been missed.", "The remaining notes are on the crystal's structure and ground state.", "The gap in r²SCAN is typically 20 to 30% too narrow, by our tests."], "caution": "Some of these results are doubtful; see the notes after them.", "values": {"mean_surface_energy_J_per_m2": 0.56, "ionisation_energy_eV": [4.76, 4.79], "electron_affinity_eV": [0.6, 0.62], "ionisation_energy_hse06_eV": [5.16, 5.19], "electron_affinity_hse06_eV": [0.35, 0.38], "filled_surface_states_above_valence_top_eV": 0.53, "empty_surface_states_below_conduction_bottom_eV": 0.61, "mean_tensile_surface_stress_averaged_over_directions_N_per_m": -0.3, "outer_atoms_move_out_from_slab_middle_A": [{"Sr": -0.58}, {"Sr": -0.57}]}, "structure": {"origin_choice": 2, "cell": {"a": 12.174, "b": 20.55, "c": 21.04}, "sites": [["Sr", "8a", 0.125, 0.125, 0.125], ["Sr", "8b", 0.125, 0.125, 0.625], ["Sr", "16g", 0.125, 0.125, 0.3736], ["Al", "32h", 0.084, 0.303, 0.2499], ["Al", "32h", 0.1219, 0.2627, 0.7504], ["S", "32h", 0.0007, 0, 0.9189], ["S", "32h", 0.0009, 0.2503, 0.6693], ["S", "32h", 0.0097, 0.3459, 0.4992], ["S", "32h", 0.014, 0.0747, 0.7507]], "relaxed_in": "r²SCAN", "starting_structure": "a calculated one from the Materials Project", "slab": {"atoms": 112, "thickness_A": 21.0, "surface_cell": {"a": 11.94, "b": 11.94, "gamma": 118.7}}}, "ground_state": {"method": "r²SCAN", "program": "dft", "energy_above_hull_meV_per_atom": 0, "magnetic_order": "none"}, "notes_on_the_results": {"notes": ["The lowest of the face's empty states lies only 1.21 eV under the lower of the two vacuum levels. If it's on that side, it may reach well outside the face.", "Another cut of this face gives 0.52 J/m², as the mean of its two sides."]}, "run_times": {"this_property": ["The learned potential PET-OMat, first guess at the structure, which DFT may not use (56 atoms): 10 s on 4 vCPUs (AMD EPYC).", "The learned potential PET-OMat, screening and relaxations of candidate slabs, 4 runs: from 49 s (at most 128 atoms, 1 face) to 7.5 min (at most 200 atoms, 5 faces) on 16 vCPUs, summing to 17 min.", "r²SCAN single point, 21 runs: from 12 s (56 atoms, 12 k-points) to 2.2 min (168 atoms, 4 k-points, cell with vacuum) on 16 vCPUs (AMD EPYC), summing to 13 min.", "r²SCAN single point, 2 runs (56 atoms, 1 k-point, cell with vacuum): 26 s each on 4 vCPUs (AMD EPYC).", "r²SCAN relaxation in a fixed cell, 10 runs (4 k-points, cell with vacuum): from 30 s (56 atoms, 6 steps) to 2.9 min (168 atoms, 5 steps) on 16 vCPUs (AMD EPYC), summing to 12 min.", "r²SCAN single point with band energies, 6 runs: from 13 s (56 atoms, 9 k-points, bands at 1 k-point) to 6.4 min (168 atoms, 4 k-points, bands at 12 k-points, cell with vacuum) on 16 vCPUs (AMD EPYC), summing to 18 min.", "r²SCAN single point with band energies (56 atoms, 4 k-points, bands at 1 k-point): 22 s on 4 vCPUs (AMD EPYC).", "HSE06 single point with band energies (56 atoms, 4 k-points, bands at 1 k-point): 30 s on 32 vCPUs (AMD EPYC).", "HSE06 single point, 5 runs (cell with vacuum): from 37 s (56 atoms, 1 k-point) to 1.9 min (56 atoms, 4 k-points) on 16 vCPUs (AMD EPYC), summing to 6.3 min.", "Together these used 18 vCPU-hours.", "These runs were for 5 cuts of its faces together."]}}